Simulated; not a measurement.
{"formula": "C8H6N2O4", "space_group": "C222_1", "property": "relaxed structure and formation energy", "method": {"name": "r²SCAN+rVV10", "program": "dft", "known_error": "On molecular and organic crystals with hydrogen in our tests, none with a Hubbard U, it put 14 formation energies 0.1 eV per atom below their measured enthalpies, and made volumes 5% too small, on average. Its competing phases and elements may have used any of our builds. Put on one zero, their energies agreed within 0.13 meV per atom in nine of ten, but about one magnetic run in fifty ended in another state."}, "notes": ["The hull is built from a list of measured and predicted phases of these elements, in the same method. Most of those were relaxed by a learned potential and then loosely by DFT, which in a few left the potential's cell as it was.", "The formation energy leaves out zero-point energy, which matters with so much hydrogen.", "The cohesive energy is relative to free atoms, and not to free molecules.", "An organic compound can lie far above the hull and still keep, since its bonds change only over high barriers.", "The groups are judged by their atoms' distances, and leave out bonds to metals.", "A label such as C1 counts that element's sites, in the structure's order.", "The formation energy is relative to graphite, H₂ molecules, O₂ molecules and N₂ molecules.", "In a crystal of molecules, the gap in r²SCAN+rVV10 was typically 35 to 45% narrower than by G₀W₀ in our tests."], "structure": {"cell": {"a": 4.147, "b": 17.345, "c": 10.355}, "sites": [["C", "8c", 0.1086, 0.2108, 0.1986], ["C", "8c", 0.1115, 0.349, 0.199], ["C", "8c", 0.1161, 0.4891, 0.195], ["C", "8c", 0.2192, 0.2796, 0.1472], ["H", "8c", 0.1273, 0.0654, 0.4798], ["H", "8c", 0.1065, 0.2192, 0.5695], ["H", "8c", 0.1981, 0.1567, 0.1609], ["O", "8c", 0.0305, 0.0811, 0.5663], ["O", "8c", 0.2043, 0.4488, 0.8516], ["N", "8c", 0.2213, 0.4196, 0.1535]], "relaxed_in": "r²SCAN+rVV10", "before_relaxation": {"source": "a measured one from the Crystallography Open Database", "space_group": "C222_1", "cell": {"a": 4.256, "b": 17.63, "c": 10.477}, "sites": [["C", "8c", 0.1046, 0.2118, 0.2002], ["C", "8c", 0.1068, 0.347, 0.2004], ["C", "8c", 0.113, 0.4856, 0.1948], ["C", "8c", 0.2131, 0.279, 0.1487], ["H", "8c", 0.143, 0.0662, 0.488], ["H", "8c", 0.1459, 0.2212, 0.5808], ["H", "8c", 0.1745, 0.1659, 0.1669], ["O", "8c", 0.0473, 0.0838, 0.5657], ["O", "8c", 0.1965, 0.4538, 0.8512], ["N", "8c", 0.2116, 0.4173, 0.1539]]}}, "values": {"formation_energy_eV_per_atom": -0.26, "energy_above_hull_meV_per_atom": 365, "cohesive_energy_eV_per_atom": 5.09, "band_gap_eV": 2.66, "gap_is_direct": false, "least_direct_gap_eV": 2.9, "density_g_per_cm3": 1.73, "volume_Å3_per_atom": 9.31, "magnetic_order": "none", "covalent_groups_of_non_metals_per_formula_unit": {"C8H6N2O4": 1}, "dimensions_of_bonding": 0, "is_polar": false, "nearest_neighbours_Å": {"H–O": 1.02, "C–H": 1.08, "C–O": 1.24, "C–N": 1.35}, "neighbours": {"C1 and C4": "1 H at 1.08 Å and 2 C at 1.38 to 1.39 Å (C–C–C 119 to 120°)", "C2": "1 N at 1.39 Å and 2 C at 1.39 and 1.40 Å", "C3": "1 O at 1.24 Å, 1 N at 1.35 Å and 1 C at 1.49 Å", "H1": "1 O at 1.02 Å, facing 1 O at 1.52 Å (O–H···O 173°)", "H2 and H3": "1 C at 1.08 Å", "O1": "1 H at 1.02 Å and 1 N at 1.37 Å", "O2": "1 C at 1.24 Å", "N": "2 C at 1.35 and 1.39 Å and 1 O at 1.37 Å"}, "lowest_mixture_of_other_formulas": [{"formula": "NH4HCO3", "space_group": "Pccn", "share_of_atoms": 0.5, "formation_energy_eV_per_atom": -0.965, "structure_is_from": "the Materials Project"}, {"formula": "C", "share_of_atoms": 0.3}, {"formula": "C3H3O3N3", "space_group": "C2/c", "share_of_atoms": 0.2, "formation_energy_eV_per_atom": -0.711, "structure_is_from": "the Materials Project"}], "energy_above_that_mixture_meV_per_atom": 365}, "measured": ["Measured at 294 K: a = 4.256 Å, b = 17.630 Å and c = 10.477 Å (Abu-El-Halawah et al., Acta Crystallographica E, 2008; COD 2217788). The relaxed volume is 5.2% smaller. In the measured cell, the relaxed fractional coordinates put every atom but H within 0.10 Å of its measured place, and every H within 0.21 Å. A measured place of H is often rough, above all where it was found with X-rays, which hardly see H and put it too near the atom that it is bonded to.", "Measured: volume 9.83 Å³/atom (294 K, diffraction)."], "notes_on_the_results": {"notes": ["DFT reaches this structure both by itself and after a learned potential has taken the relaxation's first steps. No distortion of lower symmetry was looked for, except any that an order of spins or orbitals brings, so the crystal may be unstable against one.", "Its volume ends 5% smaller than in the measured structure from which it began. The calculation leaves out thermal and zero-point expansion.", "The strongest bonds, judged by their lengths, form separate C₈H₆O₄N₂ groups, and the shortest contact between those is H–O at 1.52 Å. Between atoms other than H it is O–O at 2.53 Å.", "Another structure of this formula, a measured one (COD 2005476) in space group P-1, made of separate C₄H₃O₂N molecules, lies 113 meV per atom below the crystal. That structure has a formation energy of −0.373 eV per atom and 9.8 Å³ per atom, and is listed with 80 atoms in its primitive cell. On its own mesh of k-points, that structure's gap is 2.6 eV in r²SCAN+rVV10.", "No moments survive from a start with parallel spins.", "The band gap is indirect, from the zone-boundary point k = (0, 1, 0) to a point near k = (0.46, 1, 0). The least direct gap lies at the zone-boundary point k = (0, 1, 0). Here k is in the reciprocal axes of the conventional cell."]}, "run_times": {"relaxation_and_ground_state": ["The learned potential PET-MAD, first guess at the structure, which DFT may not use (40 atoms): 22 s on 4 vCPUs (AMD EPYC).", "r²SCAN+rVV10 single point, 2 runs (40 atoms, spin-polarised): 11 s (24 k-points) and 18 s (48 k-points) on 16 vCPUs (AMD EPYC).", "r²SCAN+rVV10 relaxation, 4 runs (40 atoms): from 13 s (20 k-points, 6 steps) to 27 s (24 k-points, 12 steps) on 16 vCPUs (AMD EPYC), summing to 70 s.", "r²SCAN+rVV10 single point with band energies, 2 runs (40 atoms, 48 k-points): 10 s (bands at 22 k-points) and 13 s (bands at 47 k-points) on 16 vCPUs (AMD EPYC).", "Together these used 34 vCPU-minutes."]}}